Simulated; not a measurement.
{"formula": "AgCuTiTe3", "space_group": "C2/m", "property": "effective masses", "method": {"name": "r²SCAN+rVV10 without spin–orbit coupling or phonons, as the bare bands' conductivity masses, averaged over each edge's carriers at 300 K", "program": "The DFT code and BoltzTraP2 26.3.1"}, "notes": ["A carrier's mass is the harmonic mean over directions.", "The distance to the next band is the least at one k-point, among the states within 0.1 eV of the edge.", "Spin–orbit coupling on its heavy atoms can change the masses markedly.", "Coordinates of k are in the reciprocal axes of the conventional cell.", "The remaining notes are on the crystal's structure and ground state.", "r²SCAN+rVV10 puts Cu's and Ag's filled d levels too high, so such a compound's gap is typically 0.6 to 1.1 eV too narrow, and can close."], "caution": "Some of these results are doubtful; see the notes after them.", "values": {"electron_mass_mₑ": 1.1, "electron_masses_by_direction_mₑ": {"along b": 0.57, "at 8° from [101]": 1.4, "at 23° from c": 3.6}, "electron_density_of_states_mass_mₑ": 2.1, "effective_density_of_conduction_states_at_300_K_per_cm3": 7.9e+19, "conduction_bottom_at": "near k = (0.23, 0, 0.25)", "distance_to_the_next_conduction_band_eV": 0.3, "hole_mass_mₑ": 0.42, "hole_masses_by_direction_mₑ": {"along c": 0.35, "along b": 0.37, "normal to the bc plane": 0.66}, "hole_density_of_states_mass_mₑ": 1.3, "effective_density_of_valence_states_at_300_K_per_cm3": 3.6e+19, "valence_top_at": "near k = (0.63, 0.02, −0.13)", "distance_to_the_next_valence_band_eV": 0.0}, "structure": {"cell": {"a": 20.489, "b": 4.057, "c": 7.108, "beta": 94.46}, "sites": [["Ag", "4i", 0.0394, 0, 0.172], ["Cu", "4i", 0.283, 0, 0.5709], ["Ti", "4i", 0.3513, 0, 0.9276], ["Te", "4i", 0.0981, 0, 0.8376], ["Te", "4i", 0.2461, 0, 0.2107], ["Te", "4i", 0.4094, 0, 0.606]], "relaxed_in": "r²SCAN+rVV10", "starting_structure": "a calculated one, made by putting other elements into a structure from the Materials Project or the Crystallography Open Database and relaxing it with the learned potential PET-OMat"}, "ground_state": {"method": "r²SCAN+rVV10", "program": "dft", "energy_above_hull_meV_per_atom": 37, "magnetic_order": "none"}, "notes_on_the_results": {"notes": ["HSE06 puts the conduction bottom at zone-boundary point k = (0, 0, 0.5), so the electrons' masses may differ from these.", "With spin–orbit coupling the valence top is at Γ, so the holes' masses may differ from these.", "The gap of these bands, 0.14 eV, is well under HSE06's with spin–orbit coupling, 0.45, so their edges may be other states than the real ones, or have other shapes."], "on_the_method": {"known_error": "These bands' gap is far from HSE06's, which our tests don't cover, and a light band's mass can then be off by a factor of two or more."}}, "run_times": {"this_property": ["r²SCAN+rVV10 single point with band energies, 5 runs (12 atoms, 100 k-points): from 12 s (bands at 58 k-points) to 39 s (bands at 320 k-points) on 16 vCPUs (AMD EPYC), summing to 2.1 min.", "r²SCAN+rVV10 single point with band energies (12 atoms, 100 k-points, bands at 2 k-points): 18 s on 4 vCPUs (AMD EPYC).", "BoltzTraP2, band interpolation and Boltzmann transport (12 atoms, 7 bands, 499 irreducible k-points): 9 s on 4 vCPUs (AMD EPYC).", "Together these used 36 vCPU-minutes."]}}